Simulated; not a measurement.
{"step": "Ti(N(CH3)2)(NH)* → Ti(N(CH3)2)* + NH*", "face": "TiN(100)", "about": "Part of a network of reactions for the thermal atomic layer deposition of TiN on itself. The slab was cut from the crystal at rev-vdW-DF2's lattice (a = 4.230 Å), and is 6.4 Å thick, with its lowest 50% of atoms held and N and Ti outermost. In rev-vdW-DF2 it had the lowest surface energy of 6 endings with the film's own formula, of 6 low-index faces that aren't polar, each in its smallest cell. In rev-vdW-DF2's tests of this slab with Cl, CO and an adatom, a finer k-mesh than the energies' moved an energy of adsorption by up to 0.03 eV (1.4%), a wider cell (where the site was the same) by 0.010 eV (0.5%), and more held layers by 0.12 eV (6.2%), where the percentages are of those energies' mean size. Its low work function can bring the program's warning of density in the vacuum, but 7.5 Å more vacuum moved the energies of NH₃, NH₂ and Br by under 0.001 eV (0.1% of their binding). Vibrations are taken on a rigid slab, so by the reduced mass the stretch of a bond to one of its N, other than H's, can be a quarter or more too low.", "method": "Plane-wave PAW DFT in our DFT code. rev-vdW-DF2 made the structures and vibrations, from starts that learned potentials proposed, and r²SCAN+rVV10, optB88-vdW and RPBE are single points on those structures. optB88-vdW is close kin to rev-vdW-DF2, so their agreement shows little, and RPBE has no dispersion, so it binds large fragments too weakly. A star marks what is adsorbed. Each fragment is alone in its cell on a clean face, where a film that grows is crowded and rough. Energies are electronic, with no zero-point energy unless they say so. The slab is Ti48N48, with its lowest 48 atoms held, in a cell of 1.07 nm² by 25 Å, with a dipole correction. Its k-mesh is 2×2 shifted for structures and 3×3 for energies, which are extrapolated from a Gaussian smearing of 0.2 eV. Each energy had a search for lower electronic states. rev-vdW-DF2's also tested for a magnet, and the other methods have spin only where it found one. Wavenumbers are with the slab held still, so by the reduced mass the stretch of a bond to one of its atoms is too low, by up to about half where that atom is much the lighter. Reactants and products are each at their lowest found, and apart, from runs that aren't among those timed here. Atoms count as bonded within 1.22 times the sum of their covalent radii plus 0.1 Å, and hollows of different stacking aren't told apart.", "search": "The learned potential PET-MAD began 18 scans and 40 guesses with the bonds half made, and refined the lowest, which it also tried at 24 other places. Another learned potential climbed from 32 copies of the lowest tops. DFT tried 2 of the lowest paths, and a lower one may exist. Moves between sites and conformers are taken to be faster than the step. One calculator jumped between all these structures, which is the likely cause of any warning on its trajectory's energy.", "known_errors": ["Against 15 barriers of small molecules on Ru, Rh, Ir and NiAl, derived from measurements (three are those of functionals that match molecular beams, one of them RPBE), the mean absolute error was 0.41 eV (46% of the mean size) in rev-vdW-DF2, 0.50 (55%) in r²SCAN+rVV10, 0.35 (39%) in optB88-vdW and 0.16 (18%) in RPBE. On average rev-vdW-DF2 put the 7 from the gas 0.56 eV (77%) too low, the 5 splittings on the surface 0.29 eV (31%) too low and the 3 recombinations 0.28 eV (22%) too high. In rev-vdW-DF2, 29 differences between them of over 0.2 eV (0.87 on average) were 58% off, and 86% had the right sign. So rev-vdW-DF2 missed our pass mark (0.2 eV and 25%, with differences under 50% off and 85% right in sign). RPBE met it. Trends between faces are barely tested. No measured case had a halogen, a precursor or a large ligand, or was on Mo or a silicide.", "In all 26 whole reactions that were checked against tabulated enthalpies (of metal halides, carbonyls and RuO₄), all four methods put the way from the gaseous precursor to the film too far uphill, by a mean 1.6 to 1.9 eV a molecule (47% to 57% of the mean size). Their spread doesn't show this error, and how it's shared among the steps is unknown.", "A random 162 steps were searched again on PET-MAD alone, about three times as hard and from another seed. In rev-vdW-DF2 its top was over 0.1 eV lower (about 14% of a typical barrier) in 24, and that much higher in 11. Only 10 of the lower ones were converged saddles that lead to the products, and those were at most 0.5 eV lower.", "As a test of the program alone, VASP made r²SCAN+rVV10 single points on the same structures for 1099 steps of smaller fragments without spin. Its barriers differed from our DFT code's by a mean 0.004 eV (0.6% of their mean size), and by at most 0.03."], "outcome": "The top is a saddle that was converged on DFT's forces, with a negative curvature along its mode. DFT relaxations from its two sides gave the structures before and after it. Those could stop at 0.05 eV/Å, so either may be a shelf and no true minimum.", "top_above_the_reactants_eV": {"rev-vdW-DF2": 2.7, "r²SCAN+rVV10": 2.81, "optB88-vdW": 2.62, "RPBE": 2.5, "range": "0.31 eV, 12% of their mean size (0.19 eV without RPBE)"}, "reaction_energy_eV": {"rev-vdW-DF2": 2.44, "r²SCAN+rVV10": 2.34, "optB88-vdW": 2.37, "RPBE": 2.23, "range": "0.21 eV, 9% of their mean size (0.10 eV without RPBE)", "signs": "agree"}, "rates": {"about": "By transition-state theory, at kT/h over the highest in free energy of the top and the two sides, with no tunnelling, diffusion or count of equivalent paths. Where two fragments meet, a constant is per site, and is to be multiplied by both coverages. The adsorbate's atoms vibrate harmonically on a rigid slab, with imaginary modes and those under 50 cm⁻¹ raised to that, which understates the entropy of what is loosely bound.", "°C": [200, 300, 400], "forward": {"rev-vdW-DF2_zero_point_change_to_the_top_eV": -0.04, "rev-vdW-DF2_prefactor_over_the_top_at_300_°C_per_s": "4.4e+12", "log10_rate_constant_per_s": {"rev-vdW-DF2": [-15.8, -10.8, -7.3], "r²SCAN+rVV10": [-16.9, -11.7, -8.1], "optB88-vdW": [-14.9, -10.0, -6.6], "RPBE": [-13.7, -9.0, -5.8], "range": [3.2, 2.7, 2.3], "range_without_RPBE": [2.0, 1.7, 1.5]}}, "backward": {"rev-vdW-DF2_zero_point_change_to_the_top_eV": -0.02, "rev-vdW-DF2_prefactor_over_the_top_at_300_°C_per_s": "2.5e+12", "log10_rate_constant_per_s": {"rev-vdW-DF2": [9.9, 10.3, 10.7], "r²SCAN+rVV10": [7.7, 8.5, 9.1], "optB88-vdW": [10.0, 10.4, 10.7], "RPBE": [9.7, 10.2, 10.5], "range": [2.3, 1.9, 1.6], "range_without_RPBE": [2.3, 1.9, 1.6]}}}, "in_rev-vdW-DF2": {"apart": {"Ti(N(CH3)2)(NH)*": "Ti to 1 N and 4 Ti; N to 1 Ti (×2)", "Ti(N(CH3)2)*": "Ti to 1 N and 4 Ti; N to 1 Ti", "NH*": "N to 1 Ti"}, "along_the_path": {"before": {"eV_against_the_top_on_the_structures_mesh": -2.52, "parting_Ti1–N11_Å": 1.8, "bonded": "Ti to 1 N and 4 Ti; N to 1 Ti (×2)"}, "top": {"eV_against_the_top_on_the_structures_mesh": 0.0, "parting_Ti1–N11_Å": 3.31, "bonded": "Ti to 2 N and 3 Ti; N to 1 Ti (×2)"}, "after": {"eV_against_the_top_on_the_structures_mesh": -0.22, "parting_Ti1–N11_Å": 4.78, "bonded": "Ti to 1 N and 4 Ti; N to 1 Ti (×2)"}}, "at_the_top": {"bonds_to_the_slab_Å": {"Ti1–N(s)": [1.99, 2.38], "Ti1–Ti(s)": [2.4, 2.64, 3.29], "N6–Ti(s)": [2.34], "N11–Ti(s)": [1.75]}, "own_bonds_Å": {"Ti1–N6": 2.17, "C2–N6": 1.47, "N6–C7": 1.47}, "bader_charge_e": -0.48, "bader_charges_e": {"Ti1": 1.08, "C2": 0.31, "N6": -1.15, "C7": 0.32, "N11": -1.25}, "work_function_eV": {"clean": 3.17, "with_it": 3.26}, "d_band_centre_of_the_bonded_atoms_when_clean_eV": 0.79, "largest_move_of_a_slab_atom_Å": 0.67, "wavenumbers_cm-1": "47 79 107 135 153 166 196 206 224 251 271 293 337 416 458 471 728 882 1020 1066 1109 1115 1184 1375 1391 1405 1429 1437 1449 2840 2849 2877 2888 2893 2987 3461", "structure_Å": "Ti1 0.00 0.00 1.65; C2 1.37 2.32 2.93; H3 2.17 3.09 2.92; H4 0.49 2.78 2.43; H5 1.09 2.15 3.99; N6 1.78 1.08 2.26; C7 2.80 0.42 3.07; H8 3.08 -0.54 2.60; H9 2.45 0.21 4.10; H10 3.72 1.03 3.16; N11 -0.73 -3.17 2.24; H12 -0.70 -3.23 3.26; Ti(s) 0.99 -1.13 -0.23; Ti(s) 2.46 1.48 0.05; Ti(s) -1.80 0.77 -0.13; N(s) 0.35 1.04 -0.01; N(s) -1.17 -1.30 0.04; Ti(s) -0.81 -3.39 0.51"}}, "doubts": ["Some of these results are doubtful; see the notes after them."], "notes_on_the_results": {"doubts": ["On a rigid slab the saddle has no imaginary mode, so its lowest one is left out of the rates."]}, "run_times": ["a search for a fragment's poses with the learned potential PET-MAD (108 atoms): 727 s on 16 vCPUs (Intel Xeon).", "a search for a step's saddles with the learned potential PET-MAD (108 atoms): 963 s on 16 vCPUs (AMD EPYC).", "rev-vdW-DF2 search for a saddle and its ends in our DFT code, with the learned potential PET-MAD choosing the steps (108 atoms): 867 s on 16 vCPUs (AMD EPYC).", "rev-vdW-DF2 relaxation of a slab in our DFT code (96 atoms): 72 s on 16 vCPUs (Intel Xeon).", "rev-vdW-DF2 single point on a slab in our DFT code, with a search for lower electronic states, 3 runs (96 to 108 atoms): 53 to 339 s each on 16 vCPUs (AMD EPYC, Intel Xeon).", "r²SCAN+rVV10 single point on a slab in our DFT code, with a search for lower electronic states, 2 runs (96 to 108 atoms): 141 to 1,166 s each on 16 vCPUs (AMD EPYC, Intel Xeon).", "optB88-vdW single point on a slab in our DFT code, with a search for lower electronic states, 2 runs (96 to 108 atoms): 53 to 67 s each on 16 vCPUs (AMD EPYC).", "RPBE single point on a slab in our DFT code, with a search for lower electronic states, 2 runs (96 to 108 atoms): 55 to 125 s each on 16 vCPUs (AMD EPYC, Intel Xeon).", "searches for saddles and their ends with a learned potential, and not DFT (108 atoms): 23 s on one shared H100.", "rev-vdW-DF2 force constants of an adsorbate by finite differences in our DFT code, 2 runs (108 atoms): 534 to 612 s each on 16 vCPUs (AMD EPYC)."]}